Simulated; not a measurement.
{"formula": "Ca2In8Ga", "space_group": "P4/mmm", "property": "Bader charges", "method": {"name": "r²SCAN, with Bader's analysis of the density", "program": "our DFT code", "known_error": "In our tests on over 100 crystals, our DFT code's and VASP's mean charges of an element differed by 0.01 e in the median, and by about 0.3 e at most, in perchlorates, where our DFT code's match a calculation with all the electrons."}, "notes": ["Sites are numbered by element in the order of the structure's list, and are given only where an element's atoms differ by 0.05 e or more.", "A Bader charge is not an oxidation state: in a salt it's usually smaller, and in an alloy it also counts how the atoms share the space.", "Our own script averages the atoms' charges, and gives any maximum of the density on a bond between two like atoms of a non-metal or metalloid to those atoms.", "Electrons between the atoms, as in an electride, count as an atom's unless the density has a maximum there."], "structure": {"cell": {"a": 4.819, "c": 12.233}, "sites": [["Ca", "2g", 0, 0, 0.3135], ["In", "2e", 0, 0.5, 0.5], ["In", "2h", 0.5, 0.5, 0.3087], ["In", "4i", 0, 0.5, 0.1305], ["Ga", "1a", 0, 0, 0]], "relaxed_in": "r²SCAN", "starting_structure": "a calculated one from the Alexandria database"}, "values": {"mean_charges_e": {"Ca": 1.31, "In": -0.29, "Ga": -0.29}, "charges_of_unlike_sites_e": {"In1": -0.45, "In2": -0.39, "In3": -0.16}, "mean_basin_volumes_Å3": {"Ca": 14.8, "In": 29.3, "Ga": 20.6}}, "ground_state": {"method": "r²SCAN", "program": "our DFT code", "energy_above_hull_meV_per_atom": 61, "magnetic_order": "none"}, "run_times": {"this_property": ["Our DFT code, r²SCAN single point with Bader charges (11 atoms, 294 k-points): 23 s on 4 vCPUs (AMD EPYC)."]}}